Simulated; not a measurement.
{"step": "Ni(cyclo[C(CHCH3)CHCHCHCH])* → Ni* + cyclo[C(CHCH3)CHCHCHCH]*", "face": "Ni₂Al₃(10-11)", "about": "Part of a network of reactions for the thermal atomic layer deposition of Ni2Al3 on itself. The slab was cut from the crystal at rev-vdW-DF2's lattice (a = 4.023, c = 4.895 Å), and is 8.5 Å thick, with its lowest 56% of atoms held and Al outermost. In rev-vdW-DF2 it had the lowest surface energy of 27 endings of 9 low-index faces that aren't polar, each in its smallest cell, at chemical potentials midway between those of the film's equilibria with its two neighbouring solids. In rev-vdW-DF2's tests of this slab with Cl, CO and an adatom, a finer k-mesh than the energies' moved an energy of adsorption by up to 0.01 eV (0.9%), a wider cell (where the site was the same) by 0.01 eV (0.9%), and more held layers by 0.04 eV (2.9%), where the percentages are of those energies' mean size.", "method": "Plane-wave PAW DFT in our DFT code. rev-vdW-DF2 made the structures and vibrations, from starts that learned potentials proposed, and r²SCAN+rVV10, optB88-vdW and RPBE are single points on those structures. optB88-vdW is close kin to rev-vdW-DF2, so their agreement shows little, and RPBE has no dispersion, so it binds large fragments too weakly. A star marks what is adsorbed. Each fragment is alone in its cell on a clean face, where a film that grows is crowded and rough. Energies are electronic, with no zero-point energy unless they say so. The slab is Al60Ni30, with its lowest 50 atoms held, in a cell of 1.21 nm² by 25 Å, with a dipole correction. Its k-mesh is 2×2 shifted for structures and 3×3 for energies, which are extrapolated from a Gaussian smearing of 0.2 eV. Each energy had a search for lower electronic states. rev-vdW-DF2's also tested for a magnet, and the other methods have spin only where it found one. Wavenumbers are with the slab held still, so by the reduced mass the stretch of a bond to one of its atoms is too low, by up to about half where that atom is much the lighter. Reactants and products are each at their lowest found, and apart, from runs that aren't among those timed here. Atoms count as bonded within 1.22 times the sum of their covalent radii plus 0.1 Å, and hollows of different stacking aren't told apart.", "search": "The learned potential PET-MAD began 96 scans, and refined the lowest, which it also tried at 72 other places. Another learned potential climbed from 32 copies of the lowest tops. DFT tried 4 of the lowest paths, and a lower one may exist. Moves between sites and conformers are taken to be faster than the step. One calculator jumped between all these structures, which is the likely cause of any warning on its trajectory's energy. This is a second and harder search, whose top is given in place of the first one's.", "known_errors": ["Against 15 barriers of small molecules on Ru, Rh, Ir and NiAl, derived from measurements (three are those of functionals that match molecular beams, one of them RPBE), the mean absolute error was 0.41 eV (46% of the mean size) in rev-vdW-DF2, 0.50 (55%) in r²SCAN+rVV10, 0.35 (39%) in optB88-vdW and 0.16 (18%) in RPBE. On average rev-vdW-DF2 put the 7 from the gas 0.56 eV (77%) too low, the 5 splittings on the surface 0.29 eV (31%) too low and the 3 recombinations 0.28 eV (22%) too high. In rev-vdW-DF2, 29 differences between them of over 0.2 eV (0.87 on average) were 58% off, and 86% had the right sign. So rev-vdW-DF2 missed our pass mark (0.2 eV and 25%, with differences under 50% off and 85% right in sign). RPBE met it. Trends between faces are barely tested. No measured case had a halogen, a precursor or a large ligand, or was on Mo or a silicide.", "In all 26 whole reactions that were checked against tabulated enthalpies (of metal halides, carbonyls and RuO₄), all four methods put the way from the gaseous precursor to the film too far uphill, by a mean 1.6 to 1.9 eV a molecule (47% to 57% of the mean size). Their spread doesn't show this error, and how it's shared among the steps is unknown.", "A random 162 steps were searched again on PET-MAD alone, about three times as hard and from another seed. In rev-vdW-DF2 its top was over 0.1 eV lower (about 14% of a typical barrier) in 24, and that much higher in 11. Only 10 of the lower ones were converged saddles that lead to the products, and those were at most 0.5 eV lower.", "As a test of the program alone, VASP made r²SCAN+rVV10 single points on the same structures for 1099 steps of smaller fragments without spin. Its barriers differed from our DFT code's by a mean 0.004 eV (0.6% of their mean size), and by at most 0.03."], "outcome": "The top is a saddle that was converged on DFT's forces, with a negative curvature along its mode. DFT relaxations from its two sides gave the structures before and after it. Those could stop at 0.05 eV/Å, so either may be a shelf and no true minimum. The saddle's mode hardly changes the reacting Ni–C distance, so it's mainly another motion, such as a turn, a slide or an approach to the slab.", "reaction_energy_eV": {"rev-vdW-DF2": 0.6, "r²SCAN+rVV10": 0.89, "optB88-vdW": 0.52, "RPBE": 0.71, "range": "0.37 eV, 54% of their mean size (0.37 eV without RPBE)", "signs": "agree"}, "in_rev-vdW-DF2": {"apart": {"Ni(cyclo[C(CHCH3)CHCHCHCH])*": "Ni to 4 Al; C to 1 Al", "Ni*": "Ni to 4 Al", "cyclo[C(CHCH3)CHCHCHCH]*": "C to 1 Al (×5)"}, "along_the_path": {"before": {"eV_against_the_top_on_the_structures_mesh": -0.69, "parting_Ni1–C13_Å": 2.0, "bonded": "Ni to 4 Al; C to 1 Al (×3)"}, "top": {"eV_against_the_top_on_the_structures_mesh": 0.0, "parting_Ni1–C13_Å": 2.21, "bonded": "Ni to 4 Al; C to 2 Al; C to 1 Al (×2)"}, "after": {"eV_against_the_top_on_the_structures_mesh": -0.41, "parting_Ni1–C13_Å": 3.3, "bonded": "Ni to 4 Al; C to 1 Al (×3)"}}, "at_the_top": {"bonds_to_the_slab_Å": {"Ni1–Al(s)": [2.28, 2.37, 2.4, 2.58], "C6–Al(s)": [2.45, 2.51], "C8–Al(s)": [2.38], "C9–Al(s)": [2.2]}, "own_bonds_Å": {"C2–C6": 1.52, "C6–C8": 1.48, "C8–C9": 1.48, "C9–C11": 1.46, "Ni1–C13": 2.21, "C11–C13": 1.41, "C8–C15": 1.41, "C13–C15": 1.43}, "bader_charge_e": -2.87, "bader_charges_e": {"Ni1": -1.52, "C2": 0.02, "C6": -0.48, "C8": -0.21, "C9": -0.44, "C11": -0.12, "C13": -0.14, "C15": -0.1}, "work_function_eV": {"clean": 3.87, "with_it": 3.62}, "largest_move_of_a_slab_atom_Å": 0.35, "wavenumbers_cm-1": "71i 65 94 123 161 175 179 198 203 209 221 256 383 428 549 567 620 669 690 758 780 824 837 880 966 978 1011 1020 1037 1050 1139 1208 1243 1301 1344 1351 1363 1413 1426 1434 2889 2929 2944 2958 2975 3020 3112 3128", "structure_Å": "Ni1 0.00 0.00 1.43; C2 5.92 -0.93 2.96; H3 5.55 -1.89 2.56; H4 7.02 -0.97 2.91; H5 5.63 -0.90 4.03; C6 5.38 0.26 2.19; H7 5.93 1.19 2.42; C8 3.93 0.51 2.35; C9 3.26 1.82 2.21; H10 3.76 2.72 2.60; C11 1.87 1.61 2.58; H12 1.17 2.41 2.84; C13 1.67 0.23 2.85; H14 0.82 -0.19 3.40; C15 2.94 -0.43 2.70; H16 3.10 -1.49 2.87; Al(s) -2.01 0.98 0.14; Al(s) 1.49 -1.08 -0.07; Al(s) 0.67 1.62 -0.04; Al(s) -1.22 -1.56 0.08; Al(s) 4.18 -0.33 0.14; Al(s) 6.85 0.47 0.16; Al(s) 3.49 2.47 0.12"}}, "run_times": ["a search for a fragment's poses with the learned potential PET-MAD (106 atoms): 2,310 s on 16 vCPUs (AMD EPYC).", "a search for a step's saddles with the learned potential PET-MAD (106 atoms): 4,505 s on 16 vCPUs (AMD EPYC 9755).", "rev-vdW-DF2 search for a saddle and its ends in our DFT code, with the learned potential PET-MAD choosing the steps, 2 runs (106 atoms): 1,251 to 2,928 s each on 16 vCPUs (AMD EPYC 9755).", "rev-vdW-DF2 relaxation of a slab in our DFT code (90 atoms): 31 s on 16 vCPUs (AMD EPYC).", "rev-vdW-DF2 single point on a slab in our DFT code, with a search for lower electronic states, 3 runs (90 to 106 atoms): 43 to 650 s each on 16 vCPUs (AMD EPYC, Intel Xeon).", "r²SCAN+rVV10 single point on a slab in our DFT code, with a search for lower electronic states, 2 runs (90 to 106 atoms): 135 to 287 s each on 16 vCPUs (AMD EPYC, Intel Xeon Platinum 8488C).", "optB88-vdW single point on a slab in our DFT code, with a search for lower electronic states, 2 runs (90 to 106 atoms): 32 to 102 s each on 16 vCPUs (AMD EPYC, AMD EPYC 9755).", "RPBE single point on a slab in our DFT code, with a search for lower electronic states, 2 runs (90 to 106 atoms): 42 to 52 s each on 16 vCPUs (AMD EPYC, Intel Xeon 6975P-C).", "searches for saddles and their ends with a learned potential, and not DFT (106 atoms): 26 s on one shared H100.", "rev-vdW-DF2 force constants of an adsorbate by finite differences in our DFT code, 3 runs (106 atoms): 392 to 403 s each on 16 vCPUs (AMD EPYC)."]}